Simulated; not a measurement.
{"formula": "YFeSn3", "space_group": "Amm2", "property": "plasma frequency and Fermi velocity", "method": {"name": "r²SCAN", "program": "The DFT code and BoltzTraP2 26.3.1", "known_error": "In our tests on 28 metals, its plasma frequencies missed the measured ones by 13% in the median and were mostly too high, most of all in the magnets Fe and FeSn, at 1.7 and 2.6 times the measured."}, "notes": ["BoltzTraP2 interpolated the bands from 239 irreducible k-points. The sums over the Fermi surface are at 300 K, without spin–orbit coupling. The plasma frequency is Drude's, unscreened. All electrons are taken to have one mean free path λ, which isn't calculated. Correlations that make electrons heavier are left out.", "These are the figures of the magnetic order that is given, and can change much with that order.", "The remaining notes are on the crystal's structure and ground state.", "r²SCAN puts the magnetic metals Cr, Fe and Co too low in energy beside many of their compounds, so one that has been made can seem unstable, most of all where that element is among its competing phases. r²SCAN puts grey tin, the reference for Sn, about 0.1 eV per atom too far below white tin, the metal (against the real difference in Mehl et al., arXiv:2010.07168). So a metal's formation energy can be about 0.1 eV too high for each Sn atom, as our fit to measured intermetallics also finds, with a wide scatter. That changes its energy above the hull only where elemental Sn is a competing phase.", "r²SCAN can give a metal moments that are too large, or that the real one lacks, and can choose the wrong order."], "values": {"plasma_frequency_eV": 3.5, "rms_fermi_velocity_1e5_m_per_s": 5.22, "resistivity_times_mean_free_path_1e-16_ohm_m2": 22.1, "lowest_plasma_frequency_eV": 2.9, "highest_plasma_frequency_eV": 4.38, "resistivity_times_mean_free_path_along_best_axis_1e-16_ohm_m2": 13.7, "resistivity_times_mean_free_path_along_worst_axis_1e-16_ohm_m2": 36.6}, "structure": {"cell": {"a": 4.478, "b": 4.474, "c": 12.031}, "sites": [["Y", "2a", 0, 0, 0], ["Fe", "2a", 0, 0, 0.3218], ["Sn", "2a", 0, 0, 0.7093], ["Sn", "2b", 0.5, 0, 0.1903], ["Sn", "2b", 0.5, 0, 0.4413]], "relaxed_in": "r²SCAN", "starting_structure": "a guess, made by putting other elements into a known structure and scaling its cell"}, "ground_state": {"method": "r²SCAN", "program": "dft", "energy_above_hull_meV_per_atom": 171, "magnetic_order": "antiferromagnetic"}, "notes_on_the_results": {"notes": ["The plasma frequency is 4.38 eV along b, 3.04 along c and 2.90 along a, with a root mean square of 3.50. On their own k-mesh, these sums have 0.42 states per eV and atom at the Fermi level.", "The resistivity times λ is 13.7 × 10⁻¹⁶ Ω m² along b, 28.6 along c and 36.6 along a, with a harmonic mean of 22.1.", "The remaining notes are on the crystal's structure and ground state.", "The crystal's relaxation began in space group I4mm with 5 atoms in the primitive cell, and didn't keep that symmetry."]}, "run_times": {"this_property": ["r²SCAN single point with band energies, 3 runs (10 atoms, 432 k-points, spin-polarised): from 68 s (bands at 112 k-points) to 2.3 min (bands at 320 k-points) on 16 vCPUs (Intel Xeon), summing to 5.7 min.", "BoltzTraP2, band interpolation and Boltzmann transport, 2 runs (10 atoms, 14 bands): 6 s (112 irreducible k-points) and 6 s (239 irreducible k-points) on 4 vCPUs (AMD EPYC).", "Together these used 91 vCPU-minutes."]}}